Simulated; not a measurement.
{"formula": "HfSbS", "space_group": "C2/m", "property": "electric field gradients and quadrupole couplings", "method": {"name": "r²SCAN", "program": "dft", "known_error": "In our tests on 74 crystals, 83 quadrupole couplings of various elements lay typically 10% from the measured ones, and within 25% four times in five, though small ones can be far off."}, "notes": ["The gradients are for atoms at rest. Vzz is the tensor's principal value of largest size. A coupling is the size of eQVzz/h, for the isotope's tabulated quadrupole moment Q (Stone, IAEA, INDC(NDS)-0833, 2021).", "Spin–orbit coupling is left out, which can move the gradients at and beside Hf and Sb. In our tests it moved some heavy elements' by next to nothing, and Bi's in Bi₂Se₃ by over half."], "caution": "Some of these results are doubtful; see the notes after them.", "values": {"sites": {"Hf": {"Vzz_1e21_V_per_m2": 13.7, "asymmetry": 0.0, "isotope": "177Hf", "quadrupole_coupling_size_MHz": 1116, "highest_NQR_line_MHz": 239}, "Sb": {"Vzz_1e21_V_per_m2": -24.7, "asymmetry": 0.73, "Vzz_axis": "at 48° to its shortest bond (to Hf)", "isotope": "121Sb", "quadrupole_coupling_size_MHz": 324, "highest_NQR_line_MHz": 89.6}, "S": {"Vzz_1e21_V_per_m2": 1.94, "asymmetry": 0.36, "isotope": "33S", "quadrupole_coupling_size_MHz": 3.26, "highest_NQR_line_MHz": 1.67}}}, "structure": {"cell": {"a": 13.638, "b": 3.58, "c": 6.084, "beta": 107.87}, "sites": [["Hf", "4i", 0.1462, 0, 0.0741], ["Sb", "4i", 0.4926, 0, 0.7426], ["S", "4i", 0.2224, 0, 0.7435]], "relaxed_in": "r²SCAN", "starting_structure": "a calculated one from the Alexandria database"}, "ground_state": {"method": "r²SCAN", "program": "dft", "energy_above_hull_meV_per_atom": 80, "magnetic_order": "none"}, "notes_on_the_results": {"notes": ["By Löwdin's projections, Sb's p orbital along the axis of Vzz holds 1.30 electrons, and the two across it 1.08 each on average. These counts move charge from anions to cations, so they compare only between sites with like neighbours, and to about 0.03 electron. In our tests such counts followed large changes of a gradient, but not always those of about 10%.", "At Hf and S, a coarser mesh of k-points may change the gradient by up to a quarter, or by 0.04 × 10²¹ V/m² where it is small."]}, "run_times": {"this_property": ["r²SCAN single point with electric field gradients, 2 runs (6 atoms): 17 s (3,000 k-points) and 22 s (1,440 k-points) on 16 vCPUs.", "r²SCAN single point (6 atoms, 648 k-points): 63 s on 4 vCPUs (Intel Xeon).", "Together these used 15 vCPU-minutes."]}}